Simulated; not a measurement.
{"formula": "Ga2Al2Sn", "space_group": "P4/mbm", "property": "Mössbauer parameters", "of": {"nucleus": "119Sn"}, "method": {"name": "r²SCAN", "program": "dft", "known_error": "In our tests its isomer shifts missed 27 measured ones by 0.12 mm/s on average, and its splittings were typically a quarter off, and too large for tin(II)."}, "notes": ["The parameters are for atoms at rest. Velocities are for the γ ray of 23.87 keV. The splitting has the sign of eQVzz, for the excited level's tabulated quadrupole moment Q of −132 mb (Stone, IAEA, INDC(NDS)-0833, 2021).", "The isomer shift is against CaSnO₃ or SnO₂, from the density at the nucleus by a straight line that is fitted to the measured shifts of 27 sites. How well it ranks similar crystals hasn't been tested.", "Spin–orbit coupling is left out, which can move the gradients at and beside Sn. In our tests it moved some heavy elements' by next to nothing, and Bi's in Bi₂Se₃ by over half.", "The remaining notes are on the crystal's structure and ground state.", "r²SCAN puts grey tin, the reference for Sn, about 0.1 eV per atom too far below white tin, the metal (against the real difference in Mehl et al., arXiv:2010.07168). So a metal's formation energy can be about 0.1 eV too high for each Sn atom, as our fit to measured intermetallics also finds, with a wide scatter. That changes its energy above the hull only where elemental Sn is a competing phase."], "structure": {"cell": {"a": 8.053, "c": 2.947}, "sites": [["Ga", "4g", 0.1635, 0.6635, 0], ["Al", "4h", 0.3694, 0.8694, 0.5], ["Sn", "2a", 0, 0, 0]], "relaxed_in": "r²SCAN", "starting_structure": "a calculated one from the Alexandria database"}, "values": {"sites": {"Sn": {"isomer_shift_mm_per_s": 2.67, "quadrupole_splitting_mm_per_s": 0.9, "Vzz_1e21_V_per_m2": -10.9, "asymmetry": 0, "Vzz_axis": "along c (towards a neighbouring Sn)"}}}, "ground_state": {"method": "r²SCAN", "program": "dft", "energy_above_hull_meV_per_atom": 164, "magnetic_order": "none"}, "notes_on_the_results": {"notes": ["By Löwdin's projections, Sn's valence shell holds 1.51 s and 2.23 p electrons, of which the p orbital along the axis of Vzz holds 0.83 electrons, and the two across it 0.70 each on average. These counts move charge from anions to cations, so they compare only between sites with like neighbours, and to about 0.03 electron. In our tests an imbalance of under 0.2 electron followed the gradient poorly. In a few test crystals an s electron was worth about +3.6 mm/s of shift, and a p electron −0.4."]}, "run_times": {"this_property": ["r²SCAN single point with electric field gradients (10 atoms, 2,000 k-points): 13 s on 16 vCPUs (Intel Xeon).", "r²SCAN single point with electric field gradients (10 atoms, 960 k-points): 18 s on 4 vCPUs (AMD EPYC).", "r²SCAN single point (10 atoms, 450 k-points): 15 s on 4 vCPUs (AMD EPYC).", "Together these used 5.7 vCPU-minutes."]}}